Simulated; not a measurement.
{"formula": "ZnTiN2", "space_group": "I-42d", "property": "surface energy and band edges", "of": {"face": "(1 0 1)", "terminations": ["N, with Ti at 0.42 Å beneath it as cut", "Zn, with N at 0.51 Å beneath it as cut"]}, "method": {"name": "r²SCAN on a slab", "program": "dft"}, "notes": ["The cut breaks 12.8 Zn–N (2.04 Å) and 4.3 Ti–N (1.92 Å) bonds per nm², for the two new faces together.", "The slab's two sides differ, so its energy and stress are their means, and any pair of numbers is in the order of the terminations.", "The slab is bare and stoichiometric. A learned potential (PET-OMat) chose its cut.", "The remaining notes are on the crystal's structure and ground state.", "The gap in r²SCAN is typically 20 to 30% too narrow, by our tests."], "caution": "Some of these results are doubtful; see the notes after them.", "structure": {"cell": {"a": 4.576, "c": 9.133}, "sites": [["Zn", "4a", 0, 0, 0], ["Ti", "4b", 0, 0, 0.5], ["N", "8d", 0.2726, 0.25, 0.125]], "relaxed_in": "r²SCAN", "starting_structure": "a calculated one from the Alexandria database", "slab": {"atoms": 40, "thickness_A": 20.5, "surface_cell": {"a": 4.58, "b": 5.6, "gamma": 114.1}}}, "values": {"mean_surface_energy_J_per_m2": null, "ionisation_energy_eV": null, "electron_affinity_eV": null}, "ground_state": {"method": "r²SCAN", "program": "dft", "energy_above_hull_meV_per_atom": 11, "magnetic_order": "none"}, "notes_on_the_results": {"notes": ["As cut, the slab has an electric field inside, from a polar cut or from charge that passes between its sides, and it wasn't relaxed. Another termination of this face needn't have one. Such a field tilts a slab's levels, and makes its energy depend on its thickness. So its figures are unreliable, and none is given as a value.", "The remaining notes are on the crystal's structure and ground state.", "The crystal lies 11 meV per atom above another structure of this formula, one from the Materials Project in space group Pna2_1."], "on_the_method": {"known_error": "None applies, since it gives no value."}}, "run_times": {"this_property": ["The learned potential PET-OMat, first guess at the structure, which DFT may not use (8 atoms): 9 s on 4 vCPUs (Intel Xeon).", "The learned potential PET-OMat, screening and relaxations of candidate slabs, 4 runs (at most 128 atoms): from 59 s (1 face) to 5.2 min (13 faces) on 16 vCPUs, summing to 9.9 min.", "r²SCAN relaxation in a fixed cell, 6 runs (cell with vacuum): from 14 s (32 atoms, 9 k-points, 5 steps) to 53 s (80 atoms, 15 k-points, 4 steps) on 16 vCPUs (AMD EPYC), summing to 3.1 min.", "r²SCAN single point, 10 runs: from 6 s (8 atoms, 128 k-points) to 1.7 min (8 atoms, 2,250 k-points) on 4 vCPUs (AMD EPYC), summing to 5.6 min.", "r²SCAN single point, 10 runs (cell with vacuum): from 16 s (48 atoms, 8 k-points) to 2.9 min (40 atoms, 120 k-points) on 16 vCPUs (AMD EPYC), summing to 8.6 min.", "r²SCAN single point with band energies, 3 runs (cell with vacuum): from 44 s (48 atoms, 16 k-points, bands at 38 k-points) to 1.8 min (80 atoms, 21 k-points, bands at 18 k-points) on 16 vCPUs (AMD EPYC), summing to 4.0 min.", "r²SCAN single point with band energies, 2 runs (8 atoms, bands at 1 k-point): 5 s (75 k-points) and 6 s (5×5×5 k-mesh) on 4 vCPUs (AMD EPYC).", "HSE06 single point with band energies (8 atoms, 5×5×5 k-mesh, bands at 3 k-points): 16 s on 16 vCPUs (AMD EPYC).", "HSE06 single point, 3 runs (cell with vacuum): from 39 s (32 atoms, 9 k-points) to 2.0 min (48 atoms, 8 k-points) on 16 vCPUs (AMD EPYC), summing to 3.7 min.", "Together these used 8.3 vCPU-hours.", "These runs were for 5 cuts of its faces together."]}}